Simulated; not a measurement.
{"formula": "MgAg2Sb", "space_group": "I4/mmm", "property": "optical response and colour of a metal", "method": {"name": "r²SCAN", "program": "dft", "known_error": "In our tests on 21 metals, its reflectance near 633 nm missed the measured one by 4 percentage points in the median, but by 19 to 28 in copper, TiN and AuAl₂, and in an earlier test by 38 in VN."}, "notes": ["The spectrum is that of independent particles, without local fields or spin–orbit coupling. The free electrons' damping isn't calculated, but taken as 0.1 eV. The transitions between bands are smeared by 0.1 eV, and their lifetimes, which would smooth peaks and dips, are left out.", "A reflectance is a flat surface's at normal incidence, and the colour is that of its mirror reflection in daylight. They and ε are means over polarisations. The film is free-standing and has that mean ε, and the sunlight is AM1.5G. The sphere is far smaller than the wavelength, and a value for a range is a mean over photon energy. The dip is the lowest clear local minimum from 390 to 750 nm, and its place is only rough.", "r²SCAN puts the filled d bands of Ag too high, so any transitions from them begin too low, in a true metal by some tenths of an eV.", "The lowest plasmon is taken as the first energy at which ε₁ rises through zero with an ε₂ under 2, or under 5 if that zero is sharp. The strongest peak of energy loss can lie far higher. Over 8 eV ε₁ often grazes zero, so the plasmon can be many eV wide, and another zero could have counted. Its energy hasn't been tested against measurement."], "values": {"unscreened_plasma_energy_of_free_electrons_eV": 5.74, "least_unscreened_plasma_energy_over_polarisations_eV": 4.99, "polarisation_of_plasmon_and_onset": "along c", "lowest_plasmon_eV": 11.98, "interband_onset_eV": null, "reflectance_percent": {"450 nm": 54, "550 nm": 53, "633 nm": 59, "650 nm": 60}, "permittivity_at_633_nm": {"ε1": -7.4, "ε2": 16}, "dip_in_reflectance": {"wavelength_nm": 500, "reflectance_percent": 51}, "interband_ε2": {"0.5 eV": 20, "0.75 eV": 31, "1 eV": 34, "1.25 eV": 26, "1.5 eV": 24, "2 eV": 16, "3 eV": 16, "5 eV": 4.9}, "plasmonic_quality_−ε1/ε2_at_633_nm": 0.45, "colour_CIELAB": {"L*": 78, "a*": 4, "b*": 1, "C*": 4}, "sunlight_absorbed_by_an_opaque_piece_percent": 39, "daylight_through_a_10_nm_film_percent": 31, "width_of_hyperbolic_range_eV": 0.0, "absorption_of_a_small_sphere_in_water_um2_per_um3": {"400 to 700 nm": 15, "700 to 1350 nm": 5.3}, "mean_interband_ε2_from_800_to_2500_nm": 28}, "structure": {"cell": {"a": 4.234, "c": 8.926}, "sites": [["Mg", "2a", 0, 0, 0], ["Ag", "4d", 0, 0.5, 0.25], ["Sb", "2b", 0, 0, 0.5]], "relaxed_in": "r²SCAN", "starting_structure": "a calculated one from the Alexandria database"}, "ground_state": {"method": "r²SCAN", "program": "dft", "energy_above_hull_meV_per_atom": 138, "magnetic_order": "none"}, "notes_on_the_results": {"notes": ["The free electrons' plasma energy is 5.74 eV (5.0 across c and 7.0 along c). The plasmon is given for light polarised along c, where the crystal conducts best. With the transitions between bands, the lowest plasmon lies at 11.98 eV, where that polarisation's ε₁ rises through zero and ε₂, with the free electrons' part, is 1.1.", "Up to 8 eV, the mean ε₂ of the transitions between bands has local peaks of 36 at 0.9 eV and 16 at 3.0 eV. For light polarised along c, the ε₂ of the transitions between bands is already over 1 at 0.3 eV, the lowest energy that is looked at, so no onset is given. A clear window, in which it stays under 1 just above the plasmon, is looked for only where the plasmon lies under 5 eV.", "At 633 nm, by axis, ε is −2.4 + 14i across c and −17 + 21i along c. Depending on the polarisation, it reflects 52% across c and 73% along c, a contrast of 21 points.", "The absorption of a small sphere of it in water has no strong, clear peak between 0.5 and 5 eV, but rises to 106 μm² per μm³ by 5 eV. The sphere's plasmon needs ε₁ near −3.5 and a small ε₂.", "From 2.10 eV to 3.10 eV, ε₁ is negative for one polarisation and positive for another. But to count as hyperbolic it has to be larger in size than ε₂ in both, and no such range is 0.05 eV wide. Within that stretch it comes nearest at 2.60 eV, where ε is 6.4 + 14i across c and −11 + 10i along c."]}, "run_times": {"this_property": ["r²SCAN single point with independent-particle optics (4 atoms, 800 k-points, 400-point k-mesh for the optics, 56 bands, k·p interpolation between the k-points): 63 s on 4 vCPUs (Intel Xeon)."]}}